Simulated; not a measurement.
{"formula": "BaMgSn", "space_group": "Pnma", "property": "relaxed structure and formation energy", "method": {"name": "r²SCAN", "program": "dft", "known_error": "On alloys and other crystals with few anions or none in our tests, it missed measured formation enthalpies by 0.05 eV per atom and volumes by 1.5% on average. Its competing phases and elements may have used any of our builds. Put on one zero, their energies agreed within 0.13 meV per atom in nine of ten, but about one magnetic run in fifty ended in another state."}, "notes": ["A learned potential took the relaxation's first steps, and DFT finished it. No distortion of lower symmetry was looked for, except any that an order of spins or orbitals brings, so the crystal may be unstable against one.", "The values with spin–orbit coupling rest on a further run, with no atom moved. All the others leave it out.", "The hull is built from a list of measured and predicted phases of these elements, in the same method. Most of those were relaxed by a learned potential and then loosely by DFT, which in a few left the potential's cell as it was.", "The formation energy is relative to bcc Ba, hcp Mg and grey Sn.", "Its two gaps alone don't show whether spin–orbit coupling has inverted the bands.", "With spin–orbit coupling a gap in r²SCAN is usually too narrow, unless the bands are inverted, so it needn't be nearer the real one than the gap without."], "caution": "Some of these results are doubtful; see the notes after them.", "values": {"formation_energy_eV_per_atom": -0.672, "energy_above_hull_meV_per_atom": 27, "cohesive_energy_eV_per_atom": 3.01, "band_gap_eV": 0.2, "gap_is_direct": false, "least_direct_gap_eV": 0.26, "density_g_per_cm3": 4.77, "volume_Å3_per_atom": 32.5, "magnetic_order": "none", "formation_energy_with_spin_orbit_eV_per_atom": -0.674, "band_gap_with_spin_orbit_eV": 0.08, "least_direct_gap_with_spin_orbit_eV": 0.17, "dimensions_of_bonding": 3, "is_polar": false, "nearest_neighbours_Å": {"Mg–Sn": 3.03, "Ba–Mg": 3.56}, "neighbours": {"Ba": "6 Mg at 3.56 to 4.04 Å, 6 Sn at 3.59 to 4.08 Å and 2 Ba at 4.25 Å", "Mg": "4 Sn (2 at 3.03, 1 at 3.09 and 1 at 3.13 Å), 6 Ba at 3.56 to 4.04 Å and 2 Mg at 3.87 Å", "Sn": "4 Mg (2 at 3.03, 1 at 3.09 and 1 at 3.13 Å) and 5 Ba (2 at 3.59, 1 at 3.60 and 2 at 3.71 Å) [1 more Ba at 4.08 Å]"}, "lowest_mixture_of_other_formulas": [{"formula": "Ba3Mg4Sn4", "space_group": "Immm", "share_of_atoms": 0.749, "formation_energy_eV_per_atom": -0.62, "structure_is_from": "Alexandria"}, {"formula": "Ba2Sn", "space_group": "Pnma", "share_of_atoms": 0.183, "formation_energy_eV_per_atom": -0.769, "structure_is_from": "the Materials Project"}, {"formula": "Ba2Mg17", "space_group": "R-3m", "share_of_atoms": 0.068, "formation_energy_eV_per_atom": -0.068, "structure_is_from": "the Materials Project"}], "energy_above_that_mixture_meV_per_atom": -63}, "structure": {"cell": {"a": 8.607, "b": 5.102, "c": 8.881}, "sites": [["Ba", "4c", 0.0056, 0.25, 0.1912], ["Mg", "4c", 0.1513, 0.25, 0.5733], ["Sn", "4c", 0.2937, 0.25, 0.898]], "relaxed_in": "r²SCAN", "before_relaxation": {"source": "a calculated one from the Open Quantum Materials Database", "space_group": "Pnma", "cell": {"a": 8.61, "b": 5.141, "c": 8.86}, "sites": [["Ba", "4c", 0.0046, 0.25, 0.1936], ["Mg", "4c", 0.1559, 0.25, 0.5752], ["Sn", "4c", 0.2945, 0.25, 0.8994]]}}, "notes_on_the_results": {"notes": ["With a gap as narrow as this crystal's, r²SCAN can put the wrong valley lowest, as it does in Ge.", "The crystal lies 27 meV per atom above another structure of this formula, in space group P4/nmm. That structure has a formation energy of −0.699 eV per atom and 33.3 Å³ per atom, and is listed with 6 atoms in its primitive cell. On its own mesh of k-points, that structure's gap is zero in r²SCAN.", "The relaxed crystal is itself among the listed phases, one built by analogy with a form of SrMgSn.", "No moments survive from a start with parallel spins.", "The band gap is indirect, from Γ to a point near k = (0.18, 0, 0). At their nearest, the two edges' k-points lie 0.13 Å⁻¹ apart. The least direct gap lies at a point near k = (0.13, 0, 0). Here k is in the reciprocal axes of the conventional cell.", "In r²SCAN, a gap as narrow as this crystal's is often half the real one, or less."]}, "run_times": {"relaxation_and_ground_state": ["The learned potential PET-MAD, first guess at the structure, which DFT may not use (12 atoms): 15 s on 4 vCPUs (AMD EPYC).", "r²SCAN single point, 5 runs (12 atoms): from 7 s (45 k-points, light settings) to 19 s (24 k-points, spin-polarised) on 4 vCPUs (AMD EPYC), summing to 60 s.", "r²SCAN relaxation (12 atoms, 54 k-points, 5 steps): 10 s on 16 vCPUs (AMD EPYC).", "r²SCAN single point with band energies (12 atoms, 54 k-points, bands at 93 k-points): 9 s on 16 vCPUs (AMD EPYC).", "r²SCAN single point with band energies, 2 runs (12 atoms, 54 k-points): 15 s (bands at 16 k-points) and 17 s (bands at 14 k-points) on 4 vCPUs (AMD EPYC).", "r²SCAN+SOC single point with band energies, 2 runs (12 atoms, 45 k-points): 12 s (bands at 15 k-points) and 33 s (with a search for the band edges over many further k-points) on 16 vCPUs (AMD EPYC).", "Together these used 24 vCPU-minutes."]}}